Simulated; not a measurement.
{"formula": "Cs5Rb2OCl", "space_group": "Cmc2_1", "property": "relaxed structure and formation energy", "method": {"name": "r²SCAN+rVV10", "program": "dft"}, "notes": ["The hull is built from a list of measured and predicted phases of these elements, in the same method. Most of those were relaxed by a learned potential and then loosely by DFT, which in a few left the potential's cell as it was.", "The states at the Fermi level are averaged over about 0.1 eV.", "A label such as Cs1 counts that element's sites, in the structure's order.", "The formation energy is relative to bcc Cs, bcc Rb, O₂ molecules and Cl₂ molecules.", "Our list of phases has no other structure of this formula, so none was compared."], "structure": {"cell": {"a": 4.907, "b": 19.165, "c": 26.716}, "sites": [["Cs", "4a", 0, -0.0003, 0], ["Cs", "4a", 0, 0.3031, 0.1057], ["Cs", "4a", 0, 0.3474, 0.4623], ["Cs", "4a", 0, 0.3692, 0.9338], ["Cs", "4a", 0, 0.4706, 0.3432], ["Rb", "4a", 0, 0.0476, 0.1828], ["Rb", "4a", 0, 0.251, 0.774], ["O", "4a", 0, 0.4881, 0.443], ["Cl", "4a", 0, 0.1794, 0.5184]], "relaxed_in": "r²SCAN+rVV10", "before_relaxation": {"source": "a calculated one from the Alexandria database", "space_group": "Cmc2_1", "cell": {"a": 5.038, "b": 19.558, "c": 26.812}, "sites": [["Cs", "4a", 0, 0.0047, 0], ["Cs", "4a", 0, 0.311, 0.1082], ["Cs", "4a", 0, 0.3432, 0.4629], ["Cs", "4a", 0, 0.3735, 0.9348], ["Cs", "4a", 0, 0.466, 0.3424], ["Rb", "4a", 0, 0.0563, 0.1838], ["Rb", "4a", 0, 0.2513, 0.7753], ["O", "4a", 0, 0.4842, 0.443], ["Cl", "4a", 0, 0.1733, 0.5204]]}}, "values": {"formation_energy_eV_per_atom": -0.868, "energy_above_hull_meV_per_atom": 67, "cohesive_energy_eV_per_atom": 1.95, "band_gap_eV": 0.0, "states_at_fermi_level_per_eV_per_atom": 0.53, "unenhanced_sommerfeld_coefficient_mJ_per_K2_per_mol_of_atoms": 1.25, "density_g_per_cm3": 2.34, "volume_Å3_per_atom": 69.79, "magnetic_order": "none", "dimensions_of_bonding": 3, "is_polar": true, "nearest_neighbours_Å": {"Cs–O": 2.69, "Cs–Cl": 3.4, "Cs–Rb": 4.83, "Rb–Rb": 4.91}, "neighbours": {"Cs1": "2 O at 2.90 Å (116° apart), 1 Cl at 3.47 Å, 8 Cs (4 at 3.92 to 3.95 and 4 at 4.89 to 4.91 Å) and 1 Rb at 4.97 Å", "Cs2": "2 Cl at 3.40 Å (92° apart), 7 Cs at 4.76 to 5.39 Å and 3 Rb (2 at 5.23 and 1 at 5.31 Å)", "Cs3": "1 O at 2.75 Å and 1 Cl at 3.55 Å (O–Cs–Cl 166°)", "Cs4": "1 O at 2.74 Å, 2 Cl at 3.46 Å, 8 Cs (3 at 3.91 to 3.92 and 5 at 4.76 to 4.91 Å) and 1 Rb at 4.83 Å", "Cs5": "1 O at 2.69 Å, 6 Cs (2 at 3.91 to 3.96 and 4 at 4.89 to 4.91 Å) and 4 Rb (2 at 5.15 and 2 at 5.24 Å)", "Rb1": "4 Rb (2 at 4.91 and 2 at 5.18 Å) and 4 Cs (1 at 4.97, 2 at 5.15 and 1 at 5.31 Å)", "Rb2": "5 Cs (1 at 4.83, 2 at 5.23 and 2 at 5.24 Å) and 4 Rb (2 at 4.91 and 2 at 5.18 Å)", "O": "5 Cs at 2.69 to 2.90 Å [OCs₅ trigonal bipyramid]", "Cl": "6 Cs at 3.40 to 3.55 Å [ClCs₆ octahedron, angles 69 to 102°]"}, "lowest_mixture_of_other_formulas": [{"formula": "Cs11O3", "space_group": "P2_1/c", "share_of_atoms": 0.467, "formation_energy_eV_per_atom": -0.8, "structure_is_from": "the Materials Project"}, {"formula": "CsCl", "space_group": "Pm-3m", "share_of_atoms": 0.222, "formation_energy_eV_per_atom": -2.341, "structure_is_from": "the Materials Project"}, {"formula": "Rb", "share_of_atoms": 0.222}, {"formula": "Cs7O", "space_group": "P-6m2", "share_of_atoms": 0.089, "formation_energy_eV_per_atom": -0.471, "structure_is_from": "the Materials Project"}], "energy_above_that_mixture_meV_per_atom": 67}, "notes_on_the_results": {"notes": ["DFT reaches this structure both by itself and after a learned potential has taken the relaxation's first steps. No distortion of lower symmetry was looked for, except any that an order of spins or orbitals brings, so the crystal may be unstable against one.", "No moments survive from a start with parallel spins."], "on_the_method": {"known_error": "On compounds with a large volume per atom in our tests, it missed measured formation enthalpies by 0.06 eV per atom and volumes by 1.7% on average. Its competing phases and elements may have used any of our builds. Put on one zero, their energies agreed within 0.13 meV per atom in nine of ten, but about one magnetic run in fifty ended in another state."}}, "run_times": {"relaxation_and_ground_state": ["The learned potential PET-MAD, first guess at the structure, which DFT may not use (18 atoms): 13 s on 4 vCPUs (AMD EPYC).", "r²SCAN+rVV10 single point, 4 runs (18 atoms): from 9 s (40 k-points, light settings) to 53 s (12 k-points, spin-polarised) on 16 vCPUs, summing to 2.6 min.", "r²SCAN+rVV10 relaxation, 3 runs (18 atoms): from 16 s (20 k-points, 6 steps) to 41 s (40 k-points, 8 steps) on 16 vCPUs (AMD EPYC), summing to 76 s.", "r²SCAN+rVV10 single point with band energies (18 atoms, 40 k-points, bands at 62 k-points): 39 s on 16 vCPUs (AMD EPYC).", "Together these used 73 vCPU-minutes."]}}